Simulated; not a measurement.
{"series": "The step along [1-10] between (110) terraces, on the (3 3 -1) faces of fcc crystals", "what_changes": "the crystal", "about": "These values are gathered from the members' own records, and the series may have further members that aren't given here. A pair of members is compared in the methods that have both. The methods disagree on it if two put it in opposite orders, each by more than any stated margin, and it's otherwise too close to tell if one is within that margin. Signs are counted likewise. A percentage is null where the mean size is within the margin. Agreement between methods doesn't show that they're right.", "quantities": [{"quantity": "the step's energy, in meV/Å", "methods_and_checks": [{"for": ["Cu", "Rh"], "about": "Single points in VASP on PBEsol's structures, each stretched to the method's own bulk lattice, at 0 K and with no reconstruction. The slabs are about 18 Å thick, with 0.3 eV of smearing. The method missed our check against 13 measured step energies: r²SCAN+rVV10 was within 20% on Cu, Ag, Pt and Pb, but far off on TiN(111) and Nb(110). Its dipoles were 28% and 76% under two measured ones."}, {"for": ["Ir"], "about": "Single points in VASP on PBEsol's structures, each stretched to the method's own bulk lattice, at 0 K and with no reconstruction. The slabs are about 24 Å thick, with 0.3 eV of smearing. The method missed our check against 13 measured step energies: r²SCAN+rVV10 was within 20% on Cu, Ag, Pt and Pb, but far off on TiN(111) and Nb(110). Its dipoles were 28% and 76% under two measured ones."}], "members": [{"member": "Cu", "r²SCAN+rVV10": 9.1, "PBEsol": 5.0, "RPBE": 0.4, "LDA": 5.8}, {"member": "Ir", "note": "A numerical check moves PBEsol's -87 meV by 11 meV, so the values may be off by about as much. The energy is negative in r²SCAN+rVV10, PBEsol, RPBE and LDA, by which the unreconstructed terrace may be unstable against forming steps.", "r²SCAN+rVV10": -29.1, "PBEsol": -32.0, "RPBE": -33.7, "LDA": -32.0}, {"member": "Rh", "note": "A numerical check moves PBEsol's 6 meV by 9 meV, so the values may be off by about as much. In r²SCAN+rVV10, spin lowers the thinner slab by 8 meV for each period of step, so that method's values, which are without spin, aren't of its lowest state. The other methods weren't tried with spin.", "r²SCAN+rVV10": 7.0, "PBEsol": 2.2, "RPBE": -0.4, "LDA": 2.2}], "agreement": {"margin": 3.0, "all methods": {"on_each_member's_sign": {"agree": 1, "disagree": 0, "too_close_to_tell": 2}, "on_each_pair's_order": {"agree": 2, "disagree": 0, "too_close_to_tell": 1}}, "PBEsol against r²SCAN+rVV10": {"on_each_member's_sign": {"agree": 2, "disagree": 0, "too_close_to_tell": 1}, "on_each_pair's_order": {"agree": 2, "disagree": 0, "too_close_to_tell": 1}, "mean_difference": -3.93, "mean_absolute_difference_as_percent_of_the_mean_size": 26.1, "mean_absolute_difference_in_changes_between_members_as_percent_of_their_mean_size": 5.0}, "RPBE against r²SCAN+rVV10": {"on_each_member's_sign": {"agree": 1, "disagree": 0, "too_close_to_tell": 2}, "on_each_pair's_order": {"agree": 2, "disagree": 0, "too_close_to_tell": 1}, "mean_difference": -6.9, "mean_absolute_difference_as_percent_of_the_mean_size": 45.8, "mean_absolute_difference_in_changes_between_members_as_percent_of_their_mean_size": 10.7}, "LDA against r²SCAN+rVV10": {"on_each_member's_sign": {"agree": 2, "disagree": 0, "too_close_to_tell": 1}, "on_each_pair's_order": {"agree": 2, "disagree": 0, "too_close_to_tell": 1}, "mean_difference": -3.67, "mean_absolute_difference_as_percent_of_the_mean_size": 24.3, "mean_absolute_difference_in_changes_between_members_as_percent_of_their_mean_size": 5.0}}}, {"quantity": "the step's dipole, in debye for each period", "methods_and_checks": [{"for": ["Cu", "Rh"], "about": "Single points in VASP on PBEsol's structures, each stretched to the method's own bulk lattice, at 0 K and with no reconstruction. The slabs are about 18 Å thick, with 0.3 eV of smearing. The method missed our check against 13 measured step energies: r²SCAN+rVV10 was within 20% on Cu, Ag, Pt and Pb, but far off on TiN(111) and Nb(110). Its dipoles were 28% and 76% under two measured ones."}, {"for": ["Ir"], "about": "Single points in VASP on PBEsol's structures, each stretched to the method's own bulk lattice, at 0 K and with no reconstruction. The slabs are about 24 Å thick, with 0.3 eV of smearing. The method missed our check against 13 measured step energies: r²SCAN+rVV10 was within 20% on Cu, Ag, Pt and Pb, but far off on TiN(111) and Nb(110). Its dipoles were 28% and 76% under two measured ones."}], "members": [{"member": "Cu"}, {"member": "Ir", "note": "A numerical check moves PBEsol's -87 meV by 11 meV, so the values may be off by about as much. The energy is negative in r²SCAN+rVV10, PBEsol, RPBE and LDA, by which the unreconstructed terrace may be unstable against forming steps."}, {"member": "Rh", "note": "A numerical check moves PBEsol's 6 meV by 9 meV, so the values may be off by about as much. In r²SCAN+rVV10, spin lowers the thinner slab by 8 meV for each period of step, so that method's values, which are without spin, aren't of its lowest state. The other methods weren't tried with spin.", "LDA": -0.062}]}]}